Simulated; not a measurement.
{"formula": "La3Pt4Sn4", "space_group": "Immm", "property": "Bader charges", "method": {"name": "r²SCAN, with Bader's analysis of the density", "program": "our DFT code", "known_error": "In our tests on over 100 crystals, our DFT code's and VASP's mean charges of an element differed by 0.01 e in the median, and by about 0.3 e at most, in perchlorates, where our DFT code's match a calculation with all the electrons."}, "notes": ["Sites are numbered by element in the order of the structure's list, and are given only where an element's atoms differ by 0.05 e or more.", "A Bader charge is not an oxidation state: in a salt it's usually smaller, and in an alloy it also counts how the atoms share the space.", "Our own script averages the atoms' charges, and gives any maximum of the density on a bond between two like atoms of a non-metal or metalloid to those atoms.", "Electrons between the atoms, as in an electride, count as an atom's unless the density has a maximum there.", "The values leave out spin–orbit coupling."], "structure": {"cell": {"a": 4.345, "b": 7.611, "c": 15.434}, "sites": [["La", "2a", 0, 0, 0], ["La", "4j", 0.5, 0, 0.3833], ["Pt", "4h", 0, 0.1974, 0.5], ["Pt", "4i", 0, 0, 0.2191], ["Sn", "8l", 0, 0.3003, 0.3303]], "relaxed_in": "r²SCAN", "starting_structure": "a calculated one from the Alexandria database"}, "values": {"mean_charges_e": {"La": 1.55, "Pt": -1.48, "Sn": 0.32}, "charges_of_unlike_sites_e": {"La1": 1.62, "La2": 1.51}, "mean_basin_volumes_Å3": {"La": 21.6, "Pt": 26.6, "Sn": 21.0}}, "ground_state": {"method": "r²SCAN", "program": "our DFT code", "energy_above_hull_meV_per_atom": 53, "magnetic_order": "none"}, "run_times": {"this_property": ["Our DFT code, r²SCAN single point with Bader charges (11 atoms, 384 k-points): 18 s on 16 vCPUs (AMD EPYC)."]}}